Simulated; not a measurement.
{"formula": "BaCa2ZnO4", "space_group": "Cmcm", "property": "relaxed structure and formation energy", "method": {"name": "r²SCAN", "program": "dft", "known_error": "On oxides and halides in our tests, it missed measured formation enthalpies by 0.07 eV per atom and volumes by 1% on average. Its competing phases and elements may have used any of our builds. Put on one zero, their energies agreed within 0.13 meV per atom in nine of ten, but about one magnetic run in fifty ended in another state."}, "notes": ["A learned potential took the relaxation's first steps, and DFT finished it. No distortion of lower symmetry was looked for, except any that an order of spins or orbitals brings, so the crystal may be unstable against one.", "The hull is built from a list of measured and predicted phases of these elements, in the same method. Most of those were relaxed by a learned potential and then loosely by DFT, which in a few left the potential's cell as it was.", "A label such as O1 counts that element's sites, in the structure's order.", "The formation energy is relative to bcc Ba, fcc Ca, hcp Zn and O₂ molecules.", "Our list of phases has no other structure of this formula, so none was compared.", "The gap in r²SCAN is typically 20 to 30% too narrow, by our tests."], "structure": {"cell": {"a": 3.454, "b": 11.726, "c": 11.747}, "sites": [["Ba", "4c", 0, 0.1065, 0.25], ["Ca", "8f", 0, 0.3695, 0.0438], ["Zn", "4c", 0, 0.8372, 0.25], ["O", "4a", 0, 0, 0], ["O", "4c", 0, 0.4251, 0.25], ["O", "8f", 0, 0.2607, 0.6177]], "relaxed_in": "r²SCAN", "before_relaxation": {"source": "a calculated one from the Alexandria database", "space_group": "Cmcm", "cell": {"a": 3.494, "b": 11.864, "c": 11.89}, "sites": [["Ba", "4c", 0, 0.1062, 0.25], ["Ca", "8f", 0, 0.37, 0.0434], ["Zn", "4c", 0, 0.8368, 0.25], ["O", "4a", 0, 0, 0], ["O", "4c", 0, 0.4262, 0.25], ["O", "8f", 0, 0.261, 0.6171]]}}, "values": {"formation_energy_eV_per_atom": -2.716, "energy_above_hull_meV_per_atom": 24, "cohesive_energy_eV_per_atom": 5.1, "band_gap_eV": 3.73, "gap_is_direct": false, "least_direct_gap_eV": 3.82, "density_g_per_cm3": 4.84, "volume_Å3_per_atom": 14.87, "magnetic_order": "none", "dimensions_of_bonding": 3, "is_polar": false, "nearest_neighbours_Å": {"Zn–O": 1.93, "Ca–O": 2.29, "Ba–O": 2.74}, "neighbours": {"Ba": "8 O (2 at 2.74, 4 at 2.80 and 2 at 3.19 Å) and 3 Zn (1 at 3.16 and 2 at 3.21 Å) [1 more O at 3.74 Å]", "Ca": "6 O at 2.29 to 2.51 Å [CaO₆ octahedron, angles 80 to 100°]", "Zn": "4 O (2 at 1.93 and 2 at 2.01 Å) [ZnO₄ tetrahedron, angles 107 to 118°]", "O1": "4 Ca at 2.36 Å and 2 Ba at 3.19 Å", "O2": "2 Zn at 2.01 Å (118° apart), 2 Ca at 2.51 Å and 2 Ba at 2.74 Å", "O3": "1 Zn at 1.93 Å, 3 Ca (1 at 2.29 and 2 at 2.46 Å) and 2 Ba at 2.80 Å"}, "shortest_distances_of_other_pairs_Å": {"Ca–Zn": 3.0, "Ca–Ca": 3.23, "Ba–Ba": 3.45, "Zn–Zn": 3.45, "Ba–Ca": 3.87}, "lowest_mixture_of_other_formulas": [{"formula": "CaO", "space_group": "Fm-3m", "share_of_atoms": 0.5, "formation_energy_eV_per_atom": -3.219, "structure_is_from": "the Materials Project"}, {"formula": "BaZnO2", "space_group": "P3_121", "share_of_atoms": 0.5, "formation_energy_eV_per_atom": -2.263, "structure_is_from": "the Materials Project"}], "energy_above_that_mixture_meV_per_atom": 24}, "notes_on_the_results": {"notes": ["Through its 8 O, Ba shares faces with 2 Ba, edges with 10 Ca and 3 Zn, and corners with 2 Ba, 4 Ca and 2 Zn. Through its 6 O, Ca shares edges with 5 Ba, 5 Ca and 2 Zn, and corners with 2 Ba, 3 Ca (Ca–O–Ca 150 to 180°) and 1 Zn. Through its 4 O, Zn shares edges with 3 Ba and 4 Ca, and corners with 2 Ba, 2 Ca and 2 Zn (Zn–O–Zn 118°).", "No moments survive from a start with parallel spins.", "The band gap is indirect, from Γ to the zone-boundary point k = (0, 1, 0). The least direct gap lies at Γ. Here k is in the reciprocal axes of the conventional cell."]}, "run_times": {"relaxation_and_ground_state": ["The learned potential PET-MAD, first guess at the structure, which DFT may not use (16 atoms): 15 s on 4 vCPUs (AMD EPYC).", "r²SCAN single point, 2 runs (16 atoms): 20 s (48 k-points, spin-polarised) and 25 s (192 k-points) on 4 vCPUs (AMD EPYC).", "r²SCAN relaxation (16 atoms, 48 k-points, 5 steps): 16 s on 4 vCPUs (AMD EPYC).", "r²SCAN single point with band energies (16 atoms, 48 k-points, bands at 70 k-points): 10 s on 16 vCPUs (AMD EPYC).", "r²SCAN single point with band energies (16 atoms, 48 k-points, bands at 15 k-points): 13 s on 4 vCPUs (AMD EPYC).", "Together these used 8.6 vCPU-minutes."]}}